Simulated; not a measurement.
{"material": "amorphous SiO₂/largely crystalline HfO₂ with an oxide layer of 75% Lu and 25% Ca", "family": "dipole layers between amorphous silica and largely crystalline hafnia", "design": {"dopant": "Ca", "codopant": "Lu", "share": 75}, "added_cations_1e14_per_cm2": {"Ca": 1.81, "Lu": 5.44}, "method": "Learned potentials made this structure. NEP89 quenched the two films, and PET-MAD relaxed them, and then, with every mass set to 25 u, melted the middle of the stack at 5000 K, held it at 3200 K for 4.5 ps, cooled it to 1400 K in 9 ps and then to 100 K, and relaxed it. r²SCAN at 500 eV (PAW, Γ point, dipole correction) then relaxed it for up to 12 steps, towards 0.12 eV/Å. Atoms tagged 0 stayed where the potentials put them, and those tagged 2 moved as one body. The undoped stacks' and crystalline oxides' values were calculated beforehand in the DFT code, with the same PAW files. A threshold shift is the vacuum step of a blank, which is the same stack with a layer of HfO₂, less this stack's.", "check_against_measurements": "This method missed its check: for six elements, differences between mean shifts were 0.32 V off, where 0.25 was allowed and predicting no change gives 0.44. That supports a large change's direction, and not its size. The other quantities are unchecked. No measured shift was compared for Ca. No measured shift was compared for Lu.", "limits": "There is no silicon channel, gate metal or fixed charge, and the layer was put at the interface by hand. The potentials have no explicit long-range electrostatics. PET-MAD's energies favour large dipoles more than r²SCAN's do, so it probably exaggerates differences between layers. The slab's free faces can set its gap. The melt's height is fixed by an assumed volume for each oxide, which the added thickness mostly repeats.", "note": "This is one small glass. Its step scatters from glass to glass by 0.6 to 1.2 V, depending on the layer, so only the mean of many is a prediction. A state's shares are as the DFT code divides it among the atoms, and another division would give other shares.", "zero_of_the_shifts": "The blank only adds HfO₂ to HfO₂, which should shift nothing, yet its vacuum step lies 0.26 ± 0.05 V from that of the stack with no layer, for an unknown cause. So the zero of these shifts is unsure by about that much, and those from the blank were mostly more negative than the measured ones.", "threshold_shift_of_all_cells_V": {"mean": -0.442, "standard_error": 0.078, "cells": 128, "mean_from_the_stack_with_no_layer": -0.178}, "r2SCAN": {"vacuum_step_hafnia_less_silica_eV": -0.836, "slab_gap_eV": 4.024, "highest_filled_state_shares": {"O": 0.9, "Si": 0.01, "Hf": 0.01, "Lu": 0.08, "Ca": 0.0}, "lowest_empty_state_shares": {"O": 0.4, "Si": 0.0, "Hf": 0.6, "Lu": 0.0, "Ca": 0.0}, "threshold_shift_V": -0.955, "largest_force_left_eV_per_angstrom": 0.071, "dopants": {"Ca": {"effective_coordination_number": 4.63, "oxygen_bond_angstrom": 2.347, "share_of_its_oxygens_on_Si": 0.9, "share_of_its_oxygens_on_Hf": 0.3}, "Lu": {"effective_coordination_number": 5.16, "oxygen_bond_angstrom": 2.216, "share_of_its_oxygens_on_Si": 0.63, "share_of_its_oxygens_on_Hf": 0.48}}, "Si_O_Si_bridges": 39, "oxygens_on_one_Si": 18, "O_O_bonds": 0}, "structure_from_the_learned_potentials": {"cell_angstrom": [10.5, 10.5, 29.0], "elements": "O O Si O Si O Si O O O O Si O Si O O Si O O O O O O Si O O O O Si O O O Si Si Si O O Si O O Si O Si O O Si Si O O Si O Si Si O Si Si O O O O O O O O O O O Si O O Si Si Hf O O Hf O Hf Hf O O O O O O Hf O Hf O O O O O Hf Hf O Hf Hf O O Hf Hf O O Hf Hf Hf O O Hf O Hf O O O O O O Hf Hf O O O Hf O Hf O O O O O O O O O O O O Hf O O O Hf Hf Lu O O Ca O Lu O O O Ca O Lu O O O Lu O Lu Lu", "tags": "1110001100010010101011111100111101111010010011000101000010111001101101012222221122122222112122221221112112112121112222121212112111211111211211211111111111111111111", "positions_angstrom": [[7.641, 3.221, 10.319], [2.882, 5.843, 9.972], [9.529, 6.718, 9.999], [10.055, 2.446, 9.057], [4.059, 4.326, 6.107], [10.076, 6.903, 7.899], [2.482, 5.499, 15.833], [8.769, 0.955, 12.869], [9.13, 8.247, 6.02], [6.52, 6.773, 7.862], [8.006, 0.011, 5.952], [2.78, 6.035, 11.602], [5.602, 4.932, 6.041], [1.937, 6.441, 5.799], [0.618, 7.372, 9.858], [5.473, 0.71, 6.689], [0.379, 4.286, 12.59], [7.048, 4.171, 8.094], [7.212, 7.408, 13.241], [9.766, 10.467, 7.805], [9.123, 0.44, 10.304], [5.837, 8.09, 10.198], [1.396, 6.678, 15.525], [3.674, 1.778, 9.476], [5.352, 2.141, 9.401], [9.272, 6.541, 11.621], [3.003, 5.303, 5.261], [2.064, 6.485, 7.424], [9.458, 10.447, 11.824], [9.975, 3.601, 11.448], [2.974, 3.238, 9.735], [9.931, 4.275, 13.927], [3.913, 1.186, 6.533], [8.746, 7.61, 12.764], [6.302, 3.49, 9.351], [5.008, 0.948, 15.331], [3.768, 4.851, 12.175], [9.46, 9.825, 6.315], [5.208, 4.652, 9.719], [7.665, 1.368, 8.147], [1.809, 9.397, 6.056], [8.31, 7.655, 9.487], [6.841, 5.403, 7.038], [6.835, 9.361, 8.065], [8.751, 9.009, 11.929], [9.28, 3.624, 10.007], [6.793, 7.977, 8.921], [0.389, 10.054, 5.531], [3.007, 0.001, 5.824], [4.808, 10.215, 14.278], [3.948, 2.685, 5.815], [3.642, 4.614, 9.218], [1.074, 7.456, 8.26], [0.328, 6.162, 5.494], [9.141, 1.09, 8.821], [9.542, 6.713, 6.372], [3.271, 9.959, 13.792], [3.537, 4.511, 7.588], [2.775, 4.437, 14.587], [7.294, 3.183, 14.038], [9.416, 5.135, 9.48], [3.166, 1.264, 7.979], [1.465, 8.93, 7.619], [1.261, 5.668, 12.244], [5.668, 10.332, 12.872], [2.218, 7.992, 5.294], [0.494, 10.316, 12.417], [8.716, 3.504, 14.786], [8.254, 5.712, 6.259], [3.307, 0.847, 10.694], [6.946, 0.243, 7.195], [3.142, 3.769, 13.17], [9.891, 8.777, 23.302], [2.887, 2.28, 21.733], [8.136, 4.684, 23.728], [8.139, 0.87, 22.213], [9.885, 2.282, 21.73], [4.638, 0.87, 22.216], [6.895, 8.262, 15.981], [8.13, 1.371, 20.049], [2.887, 7.528, 21.716], [1.139, 9.922, 23.734], [9.636, 8.949, 17.897], [8.142, 9.926, 23.734], [9.889, 5.0, 21.914], [6.389, 8.779, 23.306], [6.387, 10.255, 21.924], [1.14, 6.116, 22.196], [4.798, 3.513, 16.615], [9.569, 4.039, 18.687], [4.635, 9.925, 23.739], [4.833, 6.296, 20.066], [9.894, 7.528, 21.714], [2.889, 3.533, 23.314], [6.388, 3.536, 23.31], [8.136, 2.24, 23.685], [0.998, 5.024, 18.538], [9.887, 3.534, 23.312], [9.89, 10.254, 21.918], [8.431, 9.408, 15.593], [2.936, 2.042, 19.565], [8.142, 5.382, 17.832], [4.64, 2.238, 23.69], [6.73, 1.36, 17.916], [6.28, 7.807, 19.506], [1.139, 0.869, 22.212], [10.049, 2.308, 19.614], [8.242, 6.812, 16.222], [1.139, 7.48, 23.672], [9.862, 7.748, 19.565], [1.139, 4.678, 23.73], [10.04, 7.795, 16.053], [1.366, 3.419, 19.633], [4.67, 1.089, 20.107], [6.389, 5.001, 21.908], [8.142, 7.486, 23.667], [6.384, 2.281, 21.729], [2.89, 4.998, 21.916], [4.738, 5.098, 17.978], [8.139, 6.119, 22.194], [10.131, 6.458, 17.839], [4.64, 4.682, 23.73], [8.209, 6.44, 19.785], [2.888, 8.777, 23.304], [1.133, 0.959, 20.067], [8.136, 10.381, 18.427], [1.134, 2.235, 23.687], [8.096, 9.038, 19.932], [8.135, 4.245, 16.144], [9.126, 2.096, 15.458], [6.391, 7.531, 21.715], [6.689, 9.077, 17.769], [6.705, 4.106, 18.581], [4.519, 8.746, 19.373], [1.378, 8.683, 19.183], [0.736, 9.43, 15.821], [4.642, 7.485, 23.667], [5.31, 8.758, 14.845], [6.173, 2.403, 19.557], [2.889, 10.253, 21.92], [0.93, 6.344, 20.136], [4.327, 3.48, 19.279], [4.639, 6.117, 22.195], [2.995, 7.574, 19.673], [5.497, 8.247, 12.23], [3.927, 6.022, 16.288], [3.332, 7.418, 12.197], [1.73, 8.235, 13.75], [1.497, 1.449, 14.668], [10.089, 0.479, 14.65], [9.836, 1.048, 18.071], [9.87, 7.686, 13.958], [2.858, 5.935, 18.543], [6.739, 1.811, 12.395], [1.813, 4.33, 16.807], [3.088, 2.272, 15.813], [6.259, 6.53, 17.811], [2.61, 1.315, 17.706], [3.955, 2.427, 13.386], [2.339, 0.98, 12.62], [1.661, 3.238, 12.611], [6.482, 2.457, 16.065], [1.05, 10.281, 17.826]]}, "structure_after_r2SCAN": {"cell_angstrom": [10.5, 10.5, 29.0], "elements": "O O Si O Si O Si O O O O Si O Si O O Si O O O O O O Si O O O O Si O O O Si Si Si O O Si O O Si O Si O O Si Si O O Si O Si Si O Si Si O O O O O O O O O O O Si O O Si Si Hf O O Hf O Hf Hf O O O O O O Hf O Hf O O O O O Hf Hf O Hf Hf O O Hf Hf O O Hf Hf Hf O O Hf O Hf O O O O O O Hf Hf O O O Hf O Hf O O O O O O O O O O O O Hf O O O Hf Hf Lu O O Ca O Lu O O O Ca O Lu O O O Lu O Lu Lu", "tags": "1110001100010010101011111100111101111010010011000101000010111001101101012222221122122222112122221221112112112121112222121212112111211111211211211111111111111111111", "positions_angstrom": [[7.667, 3.218, 10.308], [2.898, 5.849, 9.891], [9.529, 6.702, 9.959], [10.055, 2.446, 9.057], [4.059, 4.326, 6.107], [10.076, 6.903, 7.899], [2.772, 5.328, 15.666], [8.862, 0.845, 12.882], [9.13, 8.247, 6.02], [6.52, 6.773, 7.862], [8.006, 0.011, 5.952], [2.855, 6.032, 11.516], [5.602, 4.932, 6.041], [1.937, 6.441, 5.799], [0.615, 7.371, 9.852], [5.473, 0.71, 6.689], [0.525, 4.258, 12.489], [7.048, 4.171, 8.094], [7.382, 7.436, 13.374], [9.766, 10.467, 7.805], [9.105, 0.437, 10.302], [5.833, 8.039, 10.188], [1.669, 6.496, 15.357], [3.715, 1.757, 9.454], [5.38, 2.136, 9.378], [9.27, 6.468, 11.583], [3.003, 5.303, 5.261], [2.064, 6.485, 7.424], [9.526, 10.382, 11.787], [10.06, 3.593, 11.391], [3.017, 3.214, 9.74], [10.113, 4.261, 13.837], [3.913, 1.186, 6.533], [8.876, 7.571, 12.731], [6.321, 3.486, 9.349], [5.184, 0.913, 15.103], [3.893, 4.871, 12.023], [9.46, 9.825, 6.315], [5.232, 4.648, 9.705], [7.665, 1.368, 8.147], [1.809, 9.397, 6.056], [8.31, 7.649, 9.472], [6.841, 5.403, 7.038], [6.835, 9.361, 8.065], [8.828, 8.936, 11.855], [9.298, 3.626, 9.988], [6.793, 7.977, 8.921], [0.389, 10.054, 5.531], [3.007, 0.001, 5.824], [4.943, 10.159, 14.11], [3.948, 2.685, 5.815], [3.669, 4.593, 9.206], [1.074, 7.456, 8.26], [0.328, 6.162, 5.494], [9.141, 1.09, 8.821], [9.542, 6.713, 6.372], [3.406, 9.948, 13.624], [3.537, 4.511, 7.588], [3.065, 4.316, 14.4], [7.456, 3.147, 13.789], [9.414, 5.125, 9.434], [3.166, 1.264, 7.979], [1.465, 8.93, 7.619], [1.356, 5.659, 12.155], [5.822, 10.218, 12.717], [2.218, 7.992, 5.294], [0.581, 10.231, 12.294], [8.836, 3.486, 14.576], [8.254, 5.712, 6.259], [3.362, 0.749, 10.6], [6.946, 0.243, 7.195], [3.339, 3.695, 12.952], [10.153, 8.475, 23.04], [3.149, 1.978, 21.472], [8.398, 4.382, 23.467], [8.401, 0.567, 21.952], [10.147, 1.98, 21.469], [4.9, 0.567, 21.955], [7.153, 8.212, 15.629], [8.386, 1.073, 19.757], [3.149, 7.225, 21.455], [1.401, 9.619, 23.472], [9.947, 8.673, 17.656], [8.404, 9.624, 23.473], [10.151, 4.698, 21.653], [6.651, 8.476, 23.044], [6.649, 9.952, 21.663], [1.402, 5.813, 21.935], [4.994, 3.332, 16.411], [9.806, 3.739, 18.428], [4.897, 9.623, 23.478], [5.072, 6.006, 19.828], [10.156, 7.226, 21.453], [3.151, 3.231, 23.053], [6.65, 3.234, 23.048], [8.398, 1.938, 23.424], [1.228, 4.718, 18.332], [10.149, 3.232, 23.051], [10.152, 9.952, 21.657], [8.438, 9.679, 15.662], [3.205, 1.783, 19.333], [8.37, 5.161, 17.647], [4.902, 1.936, 23.429], [6.925, 1.058, 17.643], [6.528, 7.549, 19.26], [1.401, 0.566, 21.951], [10.271, 1.996, 19.326], [8.504, 6.818, 16.076], [1.4, 7.177, 23.411], [10.109, 7.485, 19.34], [1.401, 4.376, 23.469], [10.395, 7.506, 15.941], [1.599, 3.112, 19.398], [4.922, 0.789, 19.852], [6.651, 4.699, 21.647], [8.403, 7.183, 23.406], [6.646, 1.978, 21.468], [3.152, 4.696, 21.655], [4.992, 4.847, 17.801], [8.401, 5.816, 21.933], [10.378, 6.161, 17.629], [4.902, 4.38, 23.469], [8.489, 6.144, 19.598], [3.15, 8.474, 23.043], [1.378, 0.647, 19.784], [8.354, 10.073, 18.0], [1.396, 1.933, 23.426], [8.35, 8.755, 19.596], [8.227, 4.276, 15.869], [9.22, 2.115, 15.334], [6.653, 7.229, 21.454], [6.856, 8.748, 17.518], [6.988, 3.746, 18.287], [4.757, 8.458, 19.157], [1.632, 8.377, 18.947], [0.939, 9.246, 15.617], [4.904, 7.182, 23.406], [5.387, 8.695, 14.702], [6.442, 2.076, 19.308], [3.15, 9.95, 21.659], [1.179, 6.045, 19.895], [4.6, 3.194, 19.07], [4.901, 5.815, 21.934], [3.247, 7.274, 19.429], [5.57, 8.137, 12.232], [4.196, 5.872, 16.142], [3.409, 7.409, 12.11], [1.86, 8.264, 13.62], [1.607, 1.4, 14.528], [10.192, 0.435, 14.654], [10.096, 0.788, 17.729], [10.03, 7.659, 13.873], [3.093, 5.611, 18.344], [6.806, 1.722, 12.271], [2.079, 4.109, 16.572], [3.25, 2.171, 15.658], [6.539, 6.199, 17.679], [2.864, 1.087, 17.469], [4.15, 2.343, 13.034], [2.389, 0.943, 12.494], [1.811, 3.22, 12.453], [6.725, 2.322, 15.91], [1.336, 10.037, 17.655]]}, "run_times": ["melt and quench of 2 cells with the learned potential PET-MAD, 64 runs (163 atoms): 2,431 to 6,362 s each on 4 vCPUs (AMD EPYC, Intel Xeon).", "r²SCAN relaxation, 128 runs (163 atoms): 152 to 1,458 s each on 16 vCPUs (AMD EPYC, Intel Xeon).", "HSE06 single point, 4 runs (163 atoms): 861 to 1,273 s each on 16 vCPUs (AMD EPYC, Intel Xeon)."]}